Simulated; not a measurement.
{"formula": "MgScGaO4", "space_group": "Imma", "property": "point defect", "of": {"defect": "Zn on Ga's site"}, "method": {"name": "r²SCAN supercell at one k-point, searched from several starting structures in PBEsol, corrected for its size, and set against HSE06's band edges", "program": "VASP 6.6.1, with our DFT code for the band edges and the permittivity, and pydefect 0.10.1 for the correction", "known_error": "Twenty-four acceptors' levels were 0.26 eV from measured ones on average, and mostly too deep, and localised holes were up to 0.8 eV too deep; formation energies were 0.5 eV off for Schottky and Frenkel pairs, nearly all in halides, and a like calculation of neutral oxygen vacancies was 0.8 eV off."}, "notes": ["Charges from +1 to −1 were calculated, in a supercell of 84 atoms whose images lie 10.3 Å apart. There, at one mean-value k-point, away from Γ, VASP relaxed eight defect structures with PBEsol, and then, with r²SCAN, the best at each charge that the defect held. A relaxation stops, often at its first step in the second functional, once it is predicted to gain under 4 meV more in the first or 8 meV in the second, and that gain is counted. One that runs out of steps may have up to 50 meV left. The size correction (after Kumagai and Oba) uses a static permittivity of 11.2 to 12.2 by axis.", "The remaining notes are on the crystal's structure and ground state.", "The gap in r²SCAN is typically 20 to 30% too narrow, by our tests."], "caution": "Some of these results are doubtful; see the notes after them.", "values": {"host_band_gap_eV": 4.78, "stable_charges": [0, -1], "further_charges_may_be_stable": true, "transition_levels": [{"charges": "0/-1", "above_valence_band_eV": 0.75, "below_conduction_band_eV": 4.03, "kind": "hole localised at the defect"}], "formation_energy_with_fermi_level_at_valence_band_top_eV": {"+1": 2.68, "0": 2.0, "-1": 2.75}, "formation_energy_with_fermi_level_in_mid_gap_eV": 0.36, "growth_for_these_energies": {"favours_the_defect": "most", "chemical_potentials_from_elements_at_0_K_eV": {"Zn": -2.18, "Ga": -3.75}, "in_equilibrium_with": ["the phases into which the crystal would decompose, in its place", "O₂ gas at 1000 K and 1 bar", "solid MgO from the Materials Project", "solid MgGa₂O₄ from OQMD", "solid ZnGa₂O₄ from the Materials Project"]}, "unpaired_electrons": {"0": 1, "-1": 0}, "capture_of_a_carrier": {"charge_before": 0, "captures": "electron", "zero_phonon_line_eV": 4.03, "relaxation_energy_eV": 0.99, "mean_phonon_energy_meV": 62, "huang_rhys_factor": 15.9, "classical_barrier_to_nonradiative_capture_eV": 2.35, "emission_peak_if_radiative_eV": 3.05, "emission_width_at_300_K_eV": 0.64}}, "structure": {"cell": {"a": 5.943, "b": 6.068, "c": 8.454}, "sites": [["Mg", "4c", 0.25, 0.25, 0.25], ["Sc", "4a", 0, 0, 0], ["Ga", "4e", 0, 0.25, 0.6293], ["O", "8h", 0, 0.007, 0.2468], ["O", "8i", 0.2435, 0.25, 0.0031]], "relaxed_in": "r²SCAN", "starting_structure": "a calculated one from the Alexandria database"}, "ground_state": {"method": "r²SCAN", "program": "our DFT code", "energy_above_hull_meV_per_atom": 36, "magnetic_order": "none"}, "notes_on_the_results": {"notes": ["Aligned by the mean electrostatic potential, HSE06's valence-band top lies 0.77 eV below r²SCAN's, and its conduction-band bottom 0.38 eV above r²SCAN's, whose gap is 3.63 eV with the supercell's settings. Unless it is said below, a deep level stays put while those edges move, so its depth changes by that edge's shift.", "At the level (0/−1) the hole is localised on a single O (one with 1 Mg, 2 Sc and 1 Zn neighbours). Its energy is taken from the orbital that it empties, in the distorted cell with that orbital filled, since r²SCAN would spread it out, and moves with the valence-band top from r²SCAN to HSE06. It isn't known whether the defect can turn positive, since no starting structure put a second hole into the first one's distortion.", "At a charge of −1, it has 4 O at 1.99 Å, where Ga had 4 O at 1.88 Å. At a charge of 0 the defect has the localised hole. 60% of its orbital is on one O. The O's bond to Zn, of 2.00 Å, hardly changes, its bond to Mg, of 2.03 Å, lengthens by 0.18 Å, and its 2 bonds to Sc, of 2.03 Å, lengthen by 0.14 Å.", "At a charge of +1 it or the atoms near it can rearrange, but the best such structure that was found misses being stable by 0.68 eV where it comes nearest: it has 4 O at 1.83 to 2.04 Å, where Ga had 4 O at 1.88 Å, and lies 0.7 Å off the site, and 2 O atoms have moved 0.7 to 0.9 Å off their sites, and two O have formed a bond of 1.54 Å.", "These energies put the crystal 36 meV per atom above its competing phases of other formulas, so it is taken as level with them, which narrows the chemical potentials' range or fixes them.", "At a charge of 0 the defect can capture an electron from the conduction-band bottom, which frees 4.03 eV. The atoms then move, by 1.6 amu^½ Å in mass-weighted distance, and give 0.99 eV to phonons, so the emission peaks at 3.05 eV. Of that relaxation, 0.35 eV is the correction for the cell's size, mostly for the ions' polarisation beyond it. The motion and its forces are only those within the cell. By the forces that set off that motion, the phonons' mean energy is 62 meV, and so the Huang–Rhys factor is 16. That makes the band 0.58 eV wide at half its height in the cold, and 0.64 eV at 300 K. The two states' parabolas cross 2.4 eV up, which is the classical barrier to capture without light. Any error in HSE06's gap passes into these energies. Stiff modes rule the phonons' mean energy, so the Huang–Rhys factor is a lower bound. In our tests in GaN, this method's emission peaks were 0.15 to 0.9 eV too low.", "By this method a hole also traps itself in the perfect crystal, by 0.59 eV, so no more than the rest of its depth binds it to the defect.", "O₂ is taken as no richer than at 1000 K and 1 bar, and all else is at 0 K. With the Fermi level less than 2.03 eV below the conduction-band bottom its energy is below zero, so it would form until it had pushed the Fermi level back.", "Only the nearest neighbours are listed, so longer bonds may be left out. HSE06 often makes so wide a gap too narrow, by a few tenths of an eV or, in the widest, by over 2 eV, so levels may lie further from one edge or both than is given, and one just inside the true gap may be missed. The edges' error also passes into the formation energies of charged states, and of those with a shallow or localised carrier."]}, "run_times": {"this_property": ["Our DFT code, r²SCAN single point (14 atoms, 4×4×4 k-mesh): 8 s on 4 vCPUs (Intel Xeon).", "Our DFT code, HSE06 single point with band energies (14 atoms, 45 k-points, bands at 2 k-points): 18 s on 16 vCPUs (AMD EPYC).", "Our DFT code, r²SCAN single point with band energies (14 atoms, 5×5×5 k-mesh, bands at 4 k-points): 10 s on 4 vCPUs (Intel Xeon).", "Our DFT code, r²SCAN DFPT Γ-point phonons, permittivity and Born charges with their ground state (14 atoms, 4×4×4 k-mesh, further k-points of its own for the field's response): 21 s on 16 vCPUs (AMD EPYC).", "pydefect, finite-size charge corrections, 10 runs: 1 to 4 s each on 4 vCPUs (AMD EPYC), summing to 20 s.", "Its runs, timed or not, include those on the perfect crystal, and any on an element, but not those behind its hull of competing phases."]}}